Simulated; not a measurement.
{"formula": "TmCuS2", "space_group": "Pnma", "property": "band gap under pressure", "method": {"name": "r²SCAN, from cells of slightly less and more volume with the shape and atoms relaxed, at 0 K", "program": "our DFT code", "known_error": "In our tests of r²SCAN on nine mostly stiff crystals without moments, the gap's dE/d ln V was on average 1.0 eV from the measured one and its dE/dP 7 meV per GPa, though a soft crystal's error per GPa can be many times that; none of those tests used our PAW files with 4f in the core."}, "notes": ["With 4f held in the core, the band edges are those of the other electrons, and the real crystal may have a 4f level between them.", "The remaining notes are on the crystal's structure and ground state.", "Tm is calculated as trivalent, with its 4f electrons held in the core, so their moment and levels are left out. Its PAW file is pslibrary's, regenerated with an added f projector that was set by agreement with VASP.", "Tm's empty 4f level may really lie below the conduction band, and narrow the gap.", "r²SCAN puts Cu's and Ag's filled d levels too high, so such a compound's gap is typically 0.6 to 1.1 eV too narrow, and can close."], "caution": "Some of these results are doubtful; see the notes after them.", "structure": {"cell": {"a": 13.21, "b": 3.896, "c": 6.201}, "sites": [["Tm", "4c", 0.1342, 0.25, 0.0001], ["Cu", "4c", 0.455, 0.25, 0.8798], ["S", "4c", 0.2948, 0.25, 0.7391], ["S", "4c", 0.4602, 0.25, 0.2575]], "relaxed_in": "r²SCAN", "starting_structure": "a calculated one from the Materials Project"}, "values": {"gap_slope_with_pressure_meV_per_GPa": -18.2, "gap_slope_with_log_volume_eV": 1.47, "least_direct_gap_slope_with_log_volume_eV": 0.71, "hydrostatic_bulk_modulus_GPa": 81.1}, "ground_state": {"method": "r²SCAN", "program": "our DFT code", "energy_above_hull_meV_per_atom": 0, "band_gap_eV": 1.94, "magnetic_order_without_4f_moments": "none"}, "notes_on_the_results": {"notes": ["With 2% less and more volume (steps of 0.02 in ln V), and the shape and atoms relaxed, the pressure changes by +1.69 and −1.56 GPa, which is a bulk modulus of 81.1 GPa. Each 1% of volume changes a by 0.39%, b by 0.34% and c by 0.27%.", "The r²SCAN gap changes by −31 meV when squeezed and by +28 meV when stretched, so dE/d ln V is 1.47 eV and dE/dP is −18.2 meV per GPa.", "The least direct gap changes by −15 meV when squeezed and by +14 meV when stretched, so its dE/d ln V is 0.71 eV and its dE/dP is −8.7 meV per GPa.", "A slope of under 1 eV in the volume is within the method's error, so even its sign is unsure.", "The remaining notes are on the crystal's structure and ground state.", "The crystal's relaxation began in space group P2_12_12_1 with 16 atoms in the primitive cell, and ended within 0.03 Å of the higher symmetry of space group Pnma."]}, "run_times": {"this_property": ["Our DFT code, r²SCAN relaxation in a fixed cell, 6 runs (16 atoms, 112 k-points): from 13 s (2 steps) to 43 s (1 step) on 16 vCPUs (AMD EPYC), summing to 2.5 min.", "Our DFT code, r²SCAN single point with band energies, 3 runs (16 atoms, 30 k-points, bands at 23 k-points): 16 to 17 s each on 4 vCPUs (AMD EPYC), summing to 49 s.", "Together these used 44 vCPU-minutes."]}}